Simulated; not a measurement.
{"formula": "Ba2ErSbO6", "space_group": "Fm-3m", "property": "refractive index and optical absorption", "method": {"name": "r²SCAN by independent particles, moved to HSE06's gap, without excitons, local fields, phonons or spin–orbit coupling", "program": "our DFT code"}, "notes": ["If p, d or f levels of Sb form a band edge, spin–orbit coupling mixes them, which can brighten a weak or forbidden transition, though not one that parity forbids. The 4f electrons of Er are held in the core, so every transition from or to them is missing, and the real crystal can absorb light below these onsets.", "The remaining notes are on the crystal's structure and ground state.", "Er is calculated as trivalent, with its 4f electrons held in the core, so their moment and levels are left out. Its PAW file is pslibrary's, regenerated with an added f projector that was set by agreement with VASP.", "The gap in r²SCAN is usually too narrow, but the 4f levels that are left out, above all Pr's and Tb's, can really lie inside a wide gap, and make the real one narrower still.", "The ground state's values with spin–orbit coupling are our DFT code's without it, plus the changes that VASP finds in r²SCAN, since our DFT code can't add it with our PAW files that hold 4f electrons in the core."], "structure": {"cell": {"a": 8.393}, "sites": [["Ba", "8c", 0.25, 0.25, 0.25], ["Er", "4a", 0, 0, 0], ["Sb", "4b", 0.5, 0.5, 0.5], ["O", "24e", 0.2626, 0, 0]], "relaxed_in": "r²SCAN", "starting_structure": "a measured one from the Crystallography Open Database"}, "values": {"refractive_index_at_long_wavelengths": 1.93, "electronic_permittivity": 3.73, "refractive_index_at_589_nm": 1.96, "abbe_number": 47, "onset_of_direct_absorption_at_1_per_μm_eV": 6.09, "onset_above_band_gap_eV": 0.53, "onset_of_direct_absorption_at_10_per_μm_eV": 6.75, "direct_absorption_at_589_nm_per_μm": 0, "efficiency_of_an_ideal_solar_cell_0.5_μm_thick_by_direct_absorption_percent": 0.0}, "ground_state": {"method": "r²SCAN", "program": "our DFT code", "energy_above_hull_meV_per_atom": 0, "magnetic_order_without_4f_moments": "none"}, "notes_on_the_results": {"notes": ["Every transition is moved up by 0.98 eV, which makes the least direct gap 5.57 eV, as in HSE06. That is also its band gap.", "The transition across r²SCAN's least direct gap, at Γ, is forbidden or nearly so: its Kane energy 2|p|²/m is under 0.01 eV. The first transition at that point whose mean Kane energy is 1 eV or more lies 0.52 eV higher.", "Direct absorption that is under 1 per μm, but can still matter in a thick piece, begins at the least direct gap of 5.57 eV.", "Up to 13 eV, the mean ε₂, smoothed, has peaks of 5.7 at 7.9 eV and 4.8 at 10.1 eV.", "The onsets share the error of HSE06's gap. In our tests on crystals other than halides to which it gave 4 to 6 eV, HSE06 missed 14 measured band gaps by 0.4 eV on average, nearly always too narrow, and 28 edges of absorption by as much, either way."], "on_the_method": {"known_error": "We have no test with 4f electrons held in the core, and in our tests on 54 other crystals with direct gaps over 1.2 eV, it missed the refractive index measured below the gap by 3% on average."}}, "run_times": {"this_property": ["Our DFT code, HSE06 single point with band energies (10 atoms, 4×4×4 k-mesh, bands at 1 k-point): 20 s on 16 vCPUs (AMD EPYC).", "Our DFT code, r²SCAN single point with independent-particle optics, 2 runs (10 atoms, 5×5×5 k-mesh): 6 s (1 k-point for the optics, 35 empty bands) and 82 s (47 empty bands) on 4 vCPUs (AMD EPYC).", "Together these used 11 vCPU-minutes."]}}